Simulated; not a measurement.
{"formula": "Ac2CuO4", "space_group": "I4/mmm", "property": "relaxed structure and formation energy", "method": {"name": "r²SCAN", "program": "dft", "known_error": "On oxides and halides in our tests, it missed measured formation enthalpies by 0.07 eV per atom and volumes by 1% on average."}, "notes": ["A learned potential took the relaxation's first steps, and DFT finished it. No distortion of lower symmetry was looked for, except any that an order of spins or orbitals brings, so the crystal may be unstable against one.", "The values with spin–orbit coupling rest on a further run, with no atom moved and the spins started along c. All the others leave it out.", "The hull is built from a list of measured and predicted phases of these elements, in the same method. Most of those were relaxed by a learned potential and then loosely by DFT, which in a few left the potential's cell as it was.", "In our tests the cohesive energies of 22 transition metals missed by 0.4 eV per atom on average, and a compound carries its elements' errors in proportion.", "A label such as O1 counts that element's sites, in the structure's order.", "The formation energy is relative to fcc Cu, fcc Ac and O₂ molecules.", "Actinium has no stable isotope, so this crystal is radioactive.", "Its gap is called direct or indirect in the zone of the magnetic cell, which is twice as large as the crystal's primitive cell and folds its bands.", "r²SCAN can choose the wrong magnetic order, or give one to a crystal that really has none."], "caution": "Some of these results are doubtful; see the notes after them.", "values": {"formation_energy_eV_per_atom": -2.793, "energy_above_hull_meV_per_atom": 36, "cohesive_energy_eV_per_atom": 5.98, "band_gap_eV": 0.08, "gap_is_direct": false, "least_direct_gap_eV": 0.38, "density_g_per_cm3": 8.75, "volume_Å3_per_atom": 15.77, "magnetic_order": "antiferromagnetic", "kind_of_order_is_decided_in_this_method": true, "net_moment_μB_per_formula_unit": 0.0, "formation_energy_with_spin_orbit_eV_per_atom": -2.79, "band_gap_with_spin_orbit_eV": 0.07, "dimensions_of_bonding": 3, "is_polar": false, "nearest_neighbours_Å": {"Cu–O": 2.04, "Ac–O": 2.45}, "neighbours": {"Cu": "4 O at 2.04 Å [CuO₄ square]", "Ac": "8 O (4 at 2.45 and 4 at 2.82 Å) [AcO₈ cube]", "O1": "2 Cu at 2.04 Å (180° apart) and 4 Ac at 2.82 Å", "O2": "4 Ac at 2.45 Å"}, "shortest_distances_of_other_pairs_Å": {"Cu–Ac": 3.48, "Ac–Ac": 3.9}, "lowest_mixture_of_other_formulas": [{"formula": "Ac4CuO7", "space_group": "C2/m", "share_of_atoms": 0.686, "formation_energy_eV_per_atom": -3.15, "structure_is_from": "Alexandria"}, {"formula": "AcCuO3", "space_group": "Pm-3m", "share_of_atoms": 0.286, "formation_energy_eV_per_atom": -2.277, "structure_is_from": "the Materials Project"}, {"formula": "Cu", "share_of_atoms": 0.029}], "energy_above_that_mixture_meV_per_atom": 17}, "structure": {"cell": {"a": 4.085, "c": 13.228}, "sites": [["Cu", "2a", 0, 0, 0], ["Ac", "4e", 0, 0, 0.3527], ["O", "4c", 0, 0.5, 0], ["O", "4d", 0, 0.5, 0.25]], "relaxed_in": "r²SCAN", "before_relaxation": {"source": "a calculated one, made by putting other elements into a structure from the Materials Project or the Crystallography Open Database and relaxing it with the learned potential PET-OMat", "space_group": "I4/mmm", "cell": {"a": 4.112, "c": 13.226}, "sites": [["Cu", "2a", 0, 0, 0], ["Ac", "4e", 0, 0, 0.3523], ["O", "4c", 0, 0.5, 0], ["O", "4d", 0, 0.5, 0.25]]}}, "notes_on_the_results": {"notes": ["Through its 4 O, Cu shares edges with 8 Ac, and corners with 4 Cu (Cu–O–Cu 180°). Through its 8 O, Ac shares a face with 1 Ac, edges with 4 Cu and 8 Ac, and corners with 4 Ac.", "The crystal lies 36 meV per atom above another structure of this formula, one from our own calculations in space group I4/mmm too but with its atoms arranged differently. That structure has a formation energy of −2.829 eV per atom and 14.6 Å³ per atom, and is listed with 7 atoms in its primitive cell. On its own mesh of k-points, that structure's gap is 0.9 eV in r²SCAN (a full calculation may find another magnetic order, and a gap that differs by about 1 eV).", "The relaxed crystal is itself among the listed phases, one built by analogy with a form of La₂CuO₄.", "Spin–orbit coupling changes the gap by at most a third, and on average narrows the direct gaps by under a third of the least one, so the bands are taken not to be inverted by it.", "Without a U, the gap in r²SCAN of a compound with moments on an open d shell can be several times too narrow."]}, "run_times": {"relaxation_and_ground_state": ["r²SCAN single point, 9 runs: from 9 s (7 atoms, 243 k-points, light settings) to 60 s (14 atoms, 128 k-points, spin-polarised, light settings) on 4 vCPUs (Intel Xeon), summing to 4.2 min.", "r²SCAN single point, 3 runs (14 atoms, spin-polarised): from 29 s (144 k-points, light settings) to 96 s (420 k-points) on 16 vCPUs (Intel Xeon), summing to 2.6 min.", "r²SCAN relaxation, 4 runs (7 atoms, 400 k-points, spin-polarised): from 21 s (2 steps) to 88 s (9 steps) on 16 vCPUs (Intel Xeon), summing to 3.6 min.", "r²SCAN single point with band energies, 4 runs (14 atoms, spin-polarised): from 32 s (128 k-points, bands at 14 k-points) to 52 s (420 k-points, bands at 192 k-points) on 16 vCPUs (Intel Xeon), summing to 2.8 min.", "r²SCAN+SOC single point with band energies, 2 runs (14 atoms, 128 k-points): 3.6 min (bands at 14 k-points) and 15 min (with a search for the band edges over many further k-points) on 16 vCPUs (Intel Xeon).", "Together these used 7.7 vCPU-hours."]}}